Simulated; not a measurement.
{"formula": "BaPt(BO3)2", "space_group": "R-3", "property": "electric field gradients and quadrupole couplings", "method": {"name": "r²SCAN", "program": "dft", "known_error": "In our tests on 74 crystals, 83 quadrupole couplings of various elements lay typically 10% from the measured ones, and within 25% four times in five, though small ones can be far off."}, "notes": ["The gradients are for atoms at rest. Vzz is the tensor's principal value of largest size. A coupling is the size of eQVzz/h, for the isotope's tabulated quadrupole moment Q (Stone, IAEA, INDC(NDS)-0833, 2021).", "Spin–orbit coupling is left out, which can move the gradients at and beside Pt. In our tests it moved some heavy elements' by next to nothing, and Bi's in Bi₂Se₃ by over half.", "The remaining notes are on the crystal's structure and ground state.", "In our tests on compounds of Rh, Ir, Pd, Pt or Au with oxygen or a halogen, the gap in r²SCAN was typically 30 to 50% narrower than HSE06's, which may itself be too wide."], "values": {"sites": {"Ba": {"Vzz_1e21_V_per_m2": -17.8, "asymmetry": 0.0, "isotope": "137Ba", "quadrupole_coupling_size_MHz": 102, "highest_NQR_line_MHz": 50.8}, "Pt": {"Vzz_1e21_V_per_m2": null}, "B": {"Vzz_1e21_V_per_m2": 2.73, "asymmetry": 0.0, "Vzz_axis": "along c", "isotope": "11B", "quadrupole_coupling_size_MHz": 2.68, "highest_NQR_line_MHz": 1.34}, "O": {"Vzz_1e21_V_per_m2": 11.2, "asymmetry": 0.66, "isotope": "17O", "quadrupole_coupling_size_MHz": 6.91, "highest_NQR_line_MHz": 1.94}}}, "structure": {"cell": {"a": 4.919, "c": 17.923}, "sites": [["Ba", "3a", 0, 0, 0], ["Pt", "3b", 0, 0, 0.5], ["B", "6c", 0, 0, 0.2252], ["O", "18f", 0.0336, 0.4142, 0.898]], "relaxed_in": "r²SCAN", "starting_structure": "a calculated one, made by putting other elements into a structure from the Materials Project or the Crystallography Open Database and relaxing it with the learned potential PET-OMat"}, "ground_state": {"method": "r²SCAN", "program": "dft", "energy_above_hull_meV_per_atom": 26, "magnetic_order": "none"}, "notes_on_the_results": {"notes": ["In 10²¹ V/m², Vzz comes out as −0.51 (asymmetry 0.00) at Pt. That isn't given as a value, since it's what is left of large parts that cancel, on which our codes have disagreed.", "By Löwdin's projections, B's p orbital along the axis of Vzz holds 0.52 electrons, and the two across it 0.64 each on average. These counts move charge from anions to cations, so they compare only between sites with like neighbours, and to about 0.03 electron. In our tests an imbalance of under 0.2 electron followed the gradient poorly."]}, "run_times": {"this_property": ["r²SCAN single point with electric field gradients (10 atoms, 320 k-points): 9 s on 4 vCPUs (AMD EPYC).", "r²SCAN single point (10 atoms, 320 k-points): 11 s on 4 vCPUs (AMD EPYC).", "Together these used 80 vCPU-seconds."]}}